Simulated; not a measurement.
{"formula": "PbBiO(AsO4)", "space_group": "C2/m", "property": "electric field gradients and quadrupole couplings", "method": {"name": "r²SCAN", "program": "dft", "known_error": "In our tests on 74 crystals, 83 quadrupole couplings of various elements lay typically 10% from the measured ones, and within 25% four times in five, though small ones can be far off."}, "notes": ["The gradients are for atoms at rest. Vzz is the tensor's principal value of largest size. A coupling is the size of eQVzz/h, for the isotope's tabulated quadrupole moment Q (Stone, IAEA, INDC(NDS)-0833, 2021, and for Bi arXiv:2503.19488). A site's number counts its element's sites in the structure's order. The gradients are calculated with harder PAW data than usual, which can change the gradients at elements other than Bi by about a tenth.", "Spin–orbit coupling is left out, which can move the gradients at and beside Pb and Bi. In our tests it moved some heavy elements' by next to nothing, and Bi's in Bi₂Se₃ by over half.", "The remaining notes are on the crystal's structure and ground state.", "A real form can lie above another if it is made at high pressure or temperature. DFT can also misrank two forms, as r²SCAN puts rutile above anatase, and hcp Co above bcc.", "With spin–orbit coupling a gap in r²SCAN is usually too narrow, so it needn't be nearer the real one than the gap without."], "values": {"sites": {"Pb": {"Vzz_1e21_V_per_m2": -15.5, "asymmetry": 0.11}, "Bi": {"Vzz_1e21_V_per_m2": -69.0, "asymmetry": 0.56, "Vzz_axis": "at 37° to its shortest bond (to O)", "isotope": "209Bi", "quadrupole_coupling_size_MHz": 704, "highest_NQR_line_MHz": 114}, "As": {"Vzz_1e21_V_per_m2": -3.79, "asymmetry": 0.06, "isotope": "75As", "quadrupole_coupling_size_MHz": 28.5, "highest_NQR_line_MHz": 14.3}, "O1": {"Vzz_1e21_V_per_m2": 5.19, "asymmetry": 0.37, "isotope": "17O", "quadrupole_coupling_size_MHz": 3.22, "highest_NQR_line_MHz": 0.94}, "O2": {"Vzz_1e21_V_per_m2": 12.4, "asymmetry": 0.13, "isotope": "17O", "quadrupole_coupling_size_MHz": 7.68, "highest_NQR_line_MHz": 2.3}, "O3": {"Vzz_1e21_V_per_m2": 13.3, "asymmetry": 0.13, "isotope": "17O", "quadrupole_coupling_size_MHz": 8.26, "highest_NQR_line_MHz": 2.47}, "O4": {"Vzz_1e21_V_per_m2": 12.3, "asymmetry": 0.19, "isotope": "17O", "quadrupole_coupling_size_MHz": 7.62, "highest_NQR_line_MHz": 2.27}}}, "structure": {"cell": {"a": 13.301, "b": 5.531, "c": 7.086, "beta": 112.44}, "sites": [["Pb", "4i", 0.1618, 0, 0.1241], ["Bi", "4i", 0.486, 0, 0.746], ["As", "4i", 0.1623, 0, 0.6509], ["O", "4g", 0, 0.2651, 0], ["O", "4i", 0.0863, 0, 0.3991], ["O", "4i", 0.2972, 0, 0.697], ["O", "8j", 0.1401, 0.247, 0.7729]], "relaxed_in": "r²SCAN", "starting_structure": "a calculated one from the Materials Project"}, "ground_state": {"method": "r²SCAN", "program": "dft", "energy_above_hull_meV_per_atom": 14, "magnetic_order": "none"}, "notes_on_the_results": {"notes": ["By Löwdin's projections, Bi's p orbital along the axis of Vzz holds 0.65 electrons, and the two across it 0.48 each on average. These counts move charge from anions to cations, so they compare only between sites with like neighbours, and to about 0.03 electron. In our tests an imbalance of under 0.2 electron followed the gradient poorly.", "The remaining notes are on the crystal's structure and ground state.", "The crystal lies 14 meV per atom above another structure of this formula, one from OQMD in space group P-1.", "Without spin–orbit coupling, a wide gap in r²SCAN of an oxide of Bi is typically within about 10% of the measured edge of absorption."]}, "run_times": {"this_property": ["r²SCAN single point with electric field gradients (16 atoms, 200 k-points, 800 eV cutoff): 18 s on 16 vCPUs (AMD EPYC).", "r²SCAN single point (16 atoms, 200 k-points): 10 s on 16 vCPUs (AMD EPYC).", "Together these used 7.5 vCPU-minutes."]}}